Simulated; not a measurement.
{"formula": "Cr2NbSe6", "space_group": "C2/m", "property": "band gap", "method": {"name": "HSE06, without phonons or spin–orbit coupling", "program": "dft", "known_error": "In our tests HSE06 left no gap in two magnets that are measured to have one of about 1 eV or more."}, "notes": ["The calculation keeps the crystal's symmetry, so it could miss a gap that needs orbitals or charges to order, or atoms to pair.", "Spin–orbit coupling, which is left out, can open a gap in a partly filled 4d or 5d shell.", "The remaining notes are on the crystal's structure and ground state.", "Without a U, r²SCAN+rVV10 can turn an insulating sulfide or selenide with moments into a metal, as r²SCAN did GaV₄S₈ in our tests, though most such metals had no gap in HSE06 either.", "r²SCAN+rVV10 can give a metal moments that are too large, or that the real one lacks, and can choose the wrong order."], "structure": {"cell": {"a": 15.807, "b": 3.526, "c": 7.413, "beta": 107.62}, "sites": [["Cr", "4i", 0.3364, 0, 0.6732], ["Nb", "2a", 0, 0, 0], ["Se", "4i", 0.1698, 0, 0.0893], ["Se", "4i", 0.1708, 0, 0.5698], ["Se", "4i", 0.4975, 0, 0.2545]], "relaxed_in": "r²SCAN+rVV10", "starting_structure": "a calculated one from the Alexandria database"}, "values": {"band_gap_eV": 0.0}, "ground_state": {"method": "r²SCAN+rVV10", "program": "dft", "energy_above_hull_meV_per_atom": 49, "band_gap_eV": 0.0, "magnetic_order": "ferromagnetic"}, "notes_on_the_results": {"notes": ["Neither spin has a gap at the Fermi level in HSE06."]}, "run_times": {"this_property": ["HSE06 single point with band energies, 2 runs (9 atoms, 80 k-points, bands at 8 k-points, spin-polarised): 81 to 89 s each on 16 vCPUs (AMD EPYC).", "PBEsol+U single point, 6 runs (9 atoms, 15 k-points, spin-polarised): 4 to 12 s each on 4 vCPUs (AMD EPYC), summing to 48 s.", "PBEsol+U search for the lowest filling of the orbitals (9 atoms, 15 k-points, spin-polarised, light settings): 48 s on 4 vCPUs (AMD EPYC).", "Together these used 52 vCPU-minutes."]}}